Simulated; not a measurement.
{"formula": "PdSi2P3", "space_group": "Imm2", "property": "orbital make-up of the electronic states", "method": {"name": "r²SCAN, with Löwdin's projections of the states", "program": "our DFT code", "known_error": "In our tests on 61 crystals, our DFT code and VASP agreed within 0.05 eV on a centre and 1 point on a share nine times in ten, but another choice of orbitals often changes a share by 10 to 60% of itself, and typically moves a centre by 0.1 eV, or by 0.3 for an early metal's d and 0.7 for a metal's p."}, "notes": ["Our DFT code projects the states on free atoms' orbitals, made orthogonal by Löwdin's method, and our own script averages over energy, so counts and shares are approximate.", "A shell's centre is the mean energy of the middle 80% of its filled states, over all its element's atoms, and its marks are the means around their 10% and 90% points. Its count includes its share of the bonds, so a formally empty shell has one too.", "Energies are from the Fermi level, and states are counted down to −12 eV, or −17 for Si 3p and P 3p. A shell may have gaps between its marks, so its centre is a mean and needn't be a level. Weight in a distant band can pull a mark far out, and the centre too.", "Densities of states are of both spins, and are converged to about 5%, except beside narrow peaks and in dips. Those at the Fermi level are averaged over about 0.1 eV, so beside a steep edge they take in its tail.", "The rest of the states lies in shells that aren't named, such as most elements' outer s, or in no orbital, as between the atoms. Most metals' empty p shells aren't projected on, so their neighbours' counts and shares take in part of that weight."], "structure": {"cell": {"a": 3.547, "b": 11.308, "c": 5.483}, "sites": [["Pd", "2a", 0, 0, 0], ["Si", "4d", 0, 0.3325, 0.0135], ["P", "2b", 0, 0.5, 0.2357], ["P", "4d", 0, 0.1706, 0.2591]], "relaxed_in": "r²SCAN", "starting_structure": "a calculated one, made by putting other elements into a structure from the Materials Project or the Crystallography Open Database and relaxing it with the learned potential PET-OMat"}, "values": {"filled_shells": {"Pd 4d": {"electrons_per_atom": 9.2, "centre_eV": -3.43, "lower_mark_eV": -5.4, "upper_mark_eV": -1.2}, "Si 3p": {"electrons_per_atom": 2.4, "centre_eV": null, "lower_mark_eV": null, "upper_mark_eV": -2.3}, "P 3p": {"electrons_per_atom": 3.7, "centre_eV": -4.5, "lower_mark_eV": -8.1, "upper_mark_eV": -1.1}}, "states_at_the_fermi_level_per_eV_per_atom": 0.12, "mean_states_per_eV_per_atom_in_ranges_from_the_fermi_level": {"−1.5 to 0 eV": 0.46, "−0.3 to 0 eV": 0.13, "0 to 0.3 eV": 0.12, "0 to 1.5 eV": 0.15}, "shares_at_the_fermi_level_percent": {"P 3p": 39, "Pd 4d": 35, "Si 3p": 8, "the rest": 18}, "states_at_the_fermi_level_per_eV_per_atom_of_its_element": {"Pd 4d": 0.25, "Si 3p": 0.029, "P 3p": 0.094}}, "ground_state": {"method": "r²SCAN", "program": "our DFT code", "energy_above_hull_meV_per_atom": 20, "magnetic_order": "none"}, "notes_on_the_results": {"notes": ["Part of Si 3p lies far down, among the s bands, which pull its lower mark down to −12.3 eV, and can pull its centre too, which comes out at −6.04 eV, so neither is given as a value.", "Within 1.5 eV of the Fermi level the density of states, per eV and atom and averaged over about 0.1 eV, is highest (0.81) at −1.20 eV. It stays above half of that from −1.58 to −0.68 eV, which reaches beyond those 1.5 eV. Within 1.5 eV of the Fermi level it is lowest (0.12) at +0.05 eV."]}, "run_times": {"this_property": ["Our DFT code, r²SCAN single point with density of states (6 atoms, 11×11×11 k-mesh, 19×19×19 k-mesh for the density of states): 32 s on 16 vCPUs (AMD EPYC)."]}}